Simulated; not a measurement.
{"series": "A molecule breaks one of a surface atom's bonds (the etchant: HF; the proton's relay: HF; the surface: amorphous Si₂N₂O with 1.7 NH₂, 3.4 OH and 3.4 NH per nm²; the site: 1; the atom's end groups at first: F; the kind of bond: one to the solid; the earlier steps' gas: HF)", "what_changes": "the number of earlier steps on that atom, and where an atom has unlike bonds the one that breaks", "about": "These values are gathered from the members' own records, and the series may have further members that aren't given here. A pair of members is compared in the methods that have both. The methods disagree on it if two put it in opposite orders, each by more than any stated margin, and it's otherwise too close to tell if one is within that margin. Signs are counted likewise. A percentage is null where the mean size is within the margin. Agreement between methods doesn't show that they're right.", "quantities": [{"quantity": "the barrier from the lowest earlier minimum on the surface to the saddle, in eV"}, {"quantity": "the largest rise on the whole way from the reactants to the products, any desorption included, in eV"}, {"quantity": "the saddle's energy from the gas, in eV"}, {"quantity": "the adsorption energy, in eV", "methods_and_checks": ["Plane-wave PAW DFT on slabs in VASP 6.6.1, with no zero-point terms. A learned potential proposed the structures, r²SCAN+rVV10 converged them, and any other method is a single point on those. Where 17 saddles from the same search were set against experiments, mostly for small molecules on silicon and metals, r²SCAN+rVV10's energy from the gas was off by 0.38 eV on average (70% of their mean size), and too low in 16. Against seven measured activation energies of eliminations from silanes, halodisilanes and germanes in the gas, r²SCAN+rVV10 with zero-point terms was off by 0.18 eV on average (8%), and missed our mark on the changes between like reactions (0.28 eV off, or about 100% of their mean size). On those molecules ωB97M-V (7%) and CCSD(T) (5%) met our marks. The highest step of one atom's removal didn't predict the measured activation energies of eight whole etches of Si and SiO₂, and missed our mark. Three of those, all by halogens or their atoms, had a stage for which no path to a stable product was found, and the other five were off by 0.8 eV on average (about 80%). These checks, and any counts of repeated searches, are from calculations in our DFT code, another code. The quickest 26 of 28 steps that were searched afresh in both codes had the same sort of outcome, though in one a search found only a part of the path. Their r²SCAN+rVV10 barriers and other energies differed by a mean 0.018 eV (under 2%), and by at most 0.05 eV but for two reaction energies (0.13 and 0.28 eV), whose searches probably found different products. The other 2 weren't compared. RPBE has no dispersion term, so can put a state that dispersion binds, as it does a large adsorbed molecule, far too high. The methods' agreement is therefore also counted without it."], "agreement": {"margin": 0.03, "all methods but RPBE": {"on_each_pair's_order": {"agree": 0, "disagree": 0, "too_close_to_tell": 10}}, "all methods": {"on_each_pair's_order": {"agree": 0, "disagree": 0, "too_close_to_tell": 10}}, "HSE06-D3(BJ) against r²SCAN+rVV10": {"on_each_pair's_order": {"agree": 0, "disagree": 0, "too_close_to_tell": 10}, "mean_difference": 0.142, "mean_absolute_difference_as_percent_of_the_mean_size": 8.1}, "rev-vdW-DF2 against r²SCAN+rVV10": {"on_each_pair's_order": {"agree": 1, "disagree": 0, "too_close_to_tell": 9}, "mean_difference": 0.086, "mean_absolute_difference_as_percent_of_the_mean_size": 4.9}, "RPBE against r²SCAN+rVV10": {"on_each_pair's_order": {"agree": 1, "disagree": 0, "too_close_to_tell": 9}, "mean_difference": 0.732, "mean_absolute_difference_as_percent_of_the_mean_size": 41.8}}}, {"quantity": "the reaction energy, in eV", "methods_and_checks": ["Plane-wave PAW DFT on slabs in VASP 6.6.1, with no zero-point terms. A learned potential proposed the structures, r²SCAN+rVV10 converged them, and any other method is a single point on those. Where 17 saddles from the same search were set against experiments, mostly for small molecules on silicon and metals, r²SCAN+rVV10's energy from the gas was off by 0.38 eV on average (70% of their mean size), and too low in 16. Against seven measured activation energies of eliminations from silanes, halodisilanes and germanes in the gas, r²SCAN+rVV10 with zero-point terms was off by 0.18 eV on average (8%), and missed our mark on the changes between like reactions (0.28 eV off, or about 100% of their mean size). On those molecules ωB97M-V (7%) and CCSD(T) (5%) met our marks. The highest step of one atom's removal didn't predict the measured activation energies of eight whole etches of Si and SiO₂, and missed our mark. Three of those, all by halogens or their atoms, had a stage for which no path to a stable product was found, and the other five were off by 0.8 eV on average (about 80%). These checks, and any counts of repeated searches, are from calculations in our DFT code, another code. The quickest 26 of 28 steps that were searched afresh in both codes had the same sort of outcome, though in one a search found only a part of the path. Their r²SCAN+rVV10 barriers and other energies differed by a mean 0.018 eV (under 2%), and by at most 0.05 eV but for two reaction energies (0.13 and 0.28 eV), whose searches probably found different products. The other 2 weren't compared. RPBE has no dispersion term, so can put a state that dispersion binds, as it does a large adsorbed molecule, far too high. The methods' agreement is therefore also counted without it."], "agreement": {"margin": 0.03, "all methods but RPBE": {"on_each_pair's_order": {"agree": 7, "disagree": 0, "too_close_to_tell": 3}}, "all methods": {"on_each_pair's_order": {"agree": 5, "disagree": 5}}, "HSE06-D3(BJ) against r²SCAN+rVV10": {"on_each_pair's_order": {"agree": 10, "disagree": 0}, "mean_difference": 0.122, "mean_absolute_difference_as_percent_of_the_mean_size": 14.5}, "rev-vdW-DF2 against r²SCAN+rVV10": {"on_each_pair's_order": {"agree": 7, "disagree": 0, "too_close_to_tell": 3}, "mean_difference": 0.074, "mean_absolute_difference_as_percent_of_the_mean_size": 10.7}, "RPBE against r²SCAN+rVV10": {"on_each_pair's_order": {"agree": 5, "disagree": 5}, "mean_difference": 0.1, "mean_absolute_difference_as_percent_of_the_mean_size": 61.4}}}]}